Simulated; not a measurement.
{"material": "amorphous SiO₂/largely crystalline HfO₂ with an oxide layer of 75% Ta and 25% Dy", "family": "dipole layers between amorphous silica and largely crystalline hafnia", "design": {"dopant": "Dy", "codopant": "Ta", "share": 75}, "added_cations_1e14_per_cm2": {"Dy": 1.81, "Ta": 5.44}, "method": "Learned potentials made this structure. NEP89 quenched the two films, and PET-MAD relaxed them, and then, with every mass set to 25 u, melted the middle of the stack at 5000 K, held it at 3200 K for 4.5 ps, cooled it to 1400 K in 9 ps and then to 100 K, and relaxed it. r²SCAN in our DFT code at 500 eV (PAW, Γ point, dipole correction) then relaxed it for up to 12 steps, towards 0.12 eV/Å. Atoms tagged 0 stayed where the potentials put them, and those tagged 2 moved as one body. The undoped stacks' and crystalline oxides' values were calculated beforehand in our DFT code, with the same PAW files. A threshold shift is the vacuum step of a blank, which is the same stack with a layer of HfO₂, less this stack's. The learned potential is poor for open 4f shells, so it melted Y in place of Dy, and only the DFT relaxation tells the two apart. There Dy is trivalent, with its 4f electrons held in the core, so their levels are left out of the gap.", "check_against_measurements": "This method missed its check: for six elements, differences between mean shifts were 0.32 V off, where 0.25 was allowed and predicting no change gives 0.44. That supports a large change's direction, and not its size. The other quantities are unchecked. Measured with Dy alone, in other stacks: about −0.25 V from a 1 nm cap, of which an unknown share reached the interface (Van Elshocht et al., Journal of Vacuum Science and Technology B 27, 209, 2009).", "limits": "There is no silicon channel, gate metal or fixed charge, and the layer was put at the interface by hand. The potentials have no explicit long-range electrostatics. PET-MAD's energies favour large dipoles more than r²SCAN's do, so it probably exaggerates differences between layers. The slab's free faces can set its gap. The melt's height is fixed by an assumed volume for each oxide, which the added thickness mostly repeats.", "note": "This is one small glass. Its step scatters from glass to glass by 0.6 to 1.2 V, depending on the layer, so only the mean of many is a prediction. A state's shares are as our DFT code divides it among the atoms, and another division would give other shares.", "caution": "Some of these results are doubtful; see the notes after them.", "zero_of_the_shifts": "The blank only adds HfO₂ to HfO₂, which should shift nothing, yet its vacuum step lies 0.26 ± 0.05 V from that of the stack with no layer, for an unknown cause. So the zero of these shifts is unsure by about that much, and those from the blank were mostly more negative than the measured ones. This layer's mean shift is negative from the blank and positive from the stack with no layer, so the calculation doesn't show which way it moves a threshold.", "threshold_shift_of_all_cells_V": {"mean": -0.129, "standard_error": 0.079, "cells": 127, "mean_from_the_stack_with_no_layer": 0.136}, "r2SCAN": {"vacuum_step_hafnia_less_silica_eV": -1.672, "slab_gap_eV": 3.687, "highest_filled_state_shares": {"Si": 0.03, "O": 0.95, "Hf": 0.0, "Ta": 0.01, "Dy": 0.0}, "lowest_empty_state_shares": {"Si": 0.0, "O": 0.33, "Hf": 0.06, "Ta": 0.61, "Dy": 0.0}, "threshold_shift_V": -0.47, "largest_force_left_eV_per_angstrom": 1.391, "dopants": {"Dy": {"effective_coordination_number": 5.37, "oxygen_bond_angstrom": 2.261, "share_of_its_oxygens_on_Si": 0.17, "share_of_its_oxygens_on_Hf": 0.5}, "Ta": {"effective_coordination_number": 4.8, "oxygen_bond_angstrom": 1.939, "share_of_its_oxygens_on_Si": 0.26, "share_of_its_oxygens_on_Hf": 0.56}}, "Si_O_Si_bridges": 44, "oxygens_on_one_Si": 9, "O_O_bonds": 0}, "structure_from_the_learned_potentials": {"cell_angstrom": [10.5, 10.5, 30.0], "elements": "Si Si O O O Si O Si Si O O Si O O Si O O O O O O Si O O Si Si Si Si O O O Si O O O O Si O Si O O O O O Si O O O Si O O Si O Si O O Si O O O Si O Si O O O O O Si O Si O Hf O Hf O O O O O O O O O Hf Hf Hf Hf O O O O O O O Hf Hf Hf O O O O O Hf Hf O O O O Hf O Hf O O O Hf O Hf Hf O Hf O O Hf O O O O Hf Hf Hf O Hf O O O O O Hf O Hf O O O O O O Ta O Dy O O O O O Ta O O O Ta O Ta Dy O Ta Ta O O O O", "tags": "11010011101110000100101101000010011000100000001101111100010111110011101111111111112121212122211211222122222122221212212212121221212111212111122211111111111111111111111111", "positions_angstrom": [[10.29, 8.517, 14.837], [5.685, 7.526, 9.752], [6.332, 1.3, 5.426], [5.701, 3.613, 13.146], [5.314, 8.679, 8.634], [4.929, 1.329, 6.28], [2.641, 2.203, 10.601], [7.743, 3.279, 10.596], [1.724, 10.496, 13.607], [9.841, 3.925, 7.153], [4.411, 6.606, 10.232], [8.565, 1.208, 12.207], [0.789, 3.507, 11.898], [1.359, 10.039, 5.673], [8.41, 9.022, 7.62], [3.289, 8.158, 5.853], [5.456, 6.79, 6.649], [1.133, 7.551, 14.942], [3.045, 9.826, 7.866], [9.927, 9.384, 7.191], [6.41, 8.481, 10.877], [8.284, 3.799, 7.615], [2.33, 10.344, 12.052], [1.237, 0.726, 15.775], [10.483, 0.13, 6.318], [2.498, 8.234, 15.415], [7.74, 1.018, 6.2], [6.879, 6.454, 7.344], [4.402, 2.863, 6.36], [0.426, 1.409, 7.188], [5.435, 8.337, 17.055], [3.821, 6.833, 6.632], [3.861, 0.31, 5.59], [3.895, 7.375, 15.197], [6.263, 6.166, 12.31], [8.003, 7.577, 7.015], [0.567, 2.962, 7.579], [3.082, 6.84, 8.11], [0.564, 2.748, 13.339], [7.867, 2.301, 7.187], [8.279, 9.181, 9.212], [9.19, 0.723, 5.447], [6.716, 6.516, 8.963], [3.444, 5.372, 6.006], [4.472, 10.071, 8.639], [1.948, 3.514, 7.005], [8.725, 2.02, 10.808], [4.12, 0.034, 10.136], [2.856, 9.693, 6.235], [9.138, 7.598, 14.184], [6.2, 2.724, 10.736], [3.364, 5.735, 9.31], [8.638, 7.662, 11.55], [6.782, 4.773, 12.918], [8.104, 3.951, 9.207], [0.556, 2.949, 9.197], [3.469, 4.04, 6.955], [2.832, 9.541, 14.442], [7.447, 10.14, 6.982], [4.468, 1.377, 12.325], [5.807, 2.246, 12.264], [1.718, 1.638, 13.559], [1.545, 3.41, 10.447], [10.141, 3.298, 17.138], [3.98, 4.497, 8.46], [5.157, 0.792, 7.813], [2.199, 4.93, 10.156], [8.532, 10.163, 11.703], [3.316, 0.872, 11.268], [7.414, 4.981, 6.919], [8.01, 8.939, 10.775], [9.672, 1.851, 13.22], [7.717, 6.557, 20.403], [9.354, 10.49, 20.268], [7.632, 1.058, 20.432], [0.978, 0.012, 18.505], [6.881, 0.365, 15.705], [9.388, 7.704, 20.961], [4.091, 3.697, 15.351], [0.63, 7.865, 18.944], [6.014, 5.267, 20.494], [7.748, 2.475, 18.955], [2.388, 9.48, 24.565], [5.831, 7.782, 20.824], [2.385, 2.795, 23.04], [2.388, 3.76, 19.32], [5.885, 8.044, 23.046], [7.788, 5.01, 16.32], [4.136, 6.641, 22.56], [7.18, 0.013, 18.461], [9.387, 9.476, 24.57], [7.635, 9.163, 22.753], [2.385, 1.419, 24.512], [9.357, 5.267, 20.495], [5.87, 2.531, 20.819], [4.138, 0.13, 24.137], [2.382, 8.972, 19.048], [9.458, 3.748, 19.209], [2.386, 6.67, 24.515], [0.636, 9.163, 22.75], [0.639, 6.642, 22.559], [7.876, 3.119, 15.932], [0.636, 3.913, 22.747], [5.886, 2.796, 23.04], [7.637, 0.129, 24.138], [2.384, 4.228, 24.566], [7.634, 6.643, 22.559], [0.716, 4.98, 18.736], [4.135, 1.392, 22.556], [7.636, 5.379, 24.139], [0.638, 1.391, 22.554], [9.386, 2.795, 23.04], [2.396, 5.251, 20.675], [5.887, 4.224, 24.569], [4.011, 2.43, 18.945], [4.136, 5.379, 24.141], [7.637, 1.391, 22.555], [5.857, 9.007, 19.044], [0.637, 5.379, 24.138], [9.386, 6.666, 24.513], [0.595, 0.979, 20.547], [4.136, 3.914, 22.752], [2.324, 10.425, 20.654], [9.386, 8.045, 23.044], [2.449, 2.508, 20.948], [4.139, 9.166, 22.748], [9.386, 1.415, 24.508], [9.352, 2.521, 20.928], [2.387, 8.046, 23.043], [4.108, 1.015, 20.448], [0.637, 0.13, 24.136], [7.604, 7.825, 18.868], [4.171, 6.295, 20.494], [7.082, 1.428, 12.851], [5.885, 9.473, 24.574], [4.053, 7.461, 18.849], [9.387, 4.226, 24.567], [7.738, 4.879, 18.414], [5.899, 3.711, 19.168], [0.663, 2.443, 19.197], [0.605, 6.505, 20.39], [5.887, 1.414, 24.507], [7.637, 3.914, 22.75], [5.883, 6.665, 24.515], [5.841, 2.649, 17.336], [5.917, 10.466, 20.665], [4.156, 0.869, 15.861], [7.594, 7.351, 13.14], [4.158, 4.924, 18.723], [9.359, 9.165, 18.318], [7.947, 4.252, 11.892], [9.282, 0.91, 17.244], [4.116, 10.121, 18.907], [9.728, 5.684, 16.314], [2.103, 3.005, 17.183], [4.272, 6.648, 16.997], [7.513, 5.471, 14.244], [2.436, 5.705, 16.685], [6.544, 8.666, 13.75], [0.615, 1.47, 17.232], [5.823, 5.706, 16.646], [7.463, 1.513, 16.936], [5.188, 9.552, 15.236], [0.668, 3.827, 14.608], [0.812, 4.689, 16.358], [4.004, 2.505, 16.607], [2.44, 7.768, 20.835], [9.798, 8.945, 16.278], [2.617, 8.536, 16.996], [0.305, 9.701, 13.787]]}, "structure_after_r2SCAN": {"cell_angstrom": [10.5, 10.5, 30.0], "elements": "Si Si O O O Si O Si Si O O Si O O Si O O O O O O Si O O Si Si Si Si O O O Si O O O O Si O Si O O O O O Si O O O Si O O Si O Si O O Si O O O Si O Si O O O O O Si O Si O Hf O Hf O O O O O O O O O Hf Hf Hf Hf O O O O O O O Hf Hf Hf O O O O O Hf Hf O O O O Hf O Hf O O O Hf O Hf Hf O Hf O O Hf O O O O Hf Hf Hf O Hf O O O O O Hf O Hf O O O O O O Ta O Dy O O O O O Ta O O O Ta O Ta Dy O Ta Ta O O O O", "tags": "11010011101110000100101101000010011000100000001101111100010111110011101111111111112121212122211211222122222122221212212212121221212111212111122211111111111111111111111111", "positions_angstrom": [[10.625, 8.108, 14.544], [5.677, 7.52, 9.74], [6.332, 1.3, 5.426], [5.822, 3.451, 13.239], [5.314, 8.679, 8.634], [4.929, 1.329, 6.28], [2.65, 2.166, 10.581], [7.786, 3.182, 10.56], [1.894, 10.355, 13.659], [9.841, 3.925, 7.153], [4.417, 6.592, 10.231], [8.604, 1.068, 12.125], [0.77, 3.449, 11.841], [1.359, 10.039, 5.673], [8.41, 9.022, 7.62], [3.289, 8.158, 5.853], [5.456, 6.79, 6.649], [1.49, 7.169, 14.532], [3.045, 9.826, 7.866], [9.927, 9.384, 7.191], [6.42, 8.431, 10.888], [8.284, 3.799, 7.615], [2.446, 10.248, 12.049], [1.628, 0.28, 15.424], [10.483, 0.13, 6.318], [2.841, 7.843, 15.045], [7.74, 1.018, 6.2], [6.879, 6.454, 7.344], [4.402, 2.863, 6.36], [0.426, 1.409, 7.188], [5.735, 7.958, 16.698], [3.821, 6.833, 6.632], [3.861, 0.31, 5.59], [4.203, 6.924, 14.816], [6.386, 5.979, 12.339], [8.003, 7.577, 7.015], [0.567, 2.962, 7.579], [3.082, 6.84, 8.11], [0.602, 2.604, 13.224], [7.867, 2.301, 7.187], [8.279, 9.181, 9.212], [9.19, 0.723, 5.447], [6.716, 6.516, 8.963], [3.444, 5.372, 6.006], [4.472, 10.071, 8.639], [1.948, 3.514, 7.005], [8.705, 1.861, 10.705], [4.162, 0.033, 10.131], [2.856, 9.693, 6.235], [9.489, 7.168, 13.894], [6.223, 2.704, 10.739], [3.362, 5.732, 9.311], [8.669, 7.507, 11.394], [6.912, 4.588, 12.94], [8.104, 3.951, 9.207], [0.556, 2.949, 9.197], [3.469, 4.04, 6.955], [3.154, 9.254, 14.238], [7.447, 10.14, 6.982], [4.478, 1.368, 12.304], [5.855, 2.148, 12.243], [1.761, 1.523, 13.427], [1.565, 3.382, 10.42], [10.452, 2.814, 16.958], [3.98, 4.497, 8.46], [5.157, 0.792, 7.813], [2.209, 4.906, 10.153], [8.629, 10.006, 11.704], [3.332, 0.838, 11.262], [7.414, 4.981, 6.919], [8.022, 8.847, 10.749], [9.704, 1.716, 13.135], [8.12, 5.983, 20.085], [9.762, 9.913, 19.975], [8.012, 0.424, 20.126], [1.382, -0.492, 18.148], [7.134, 0.059, 15.529], [9.77, 7.147, 20.648], [4.519, 4.088, 15.781], [1.008, 7.325, 18.657], [6.419, 4.726, 20.36], [8.188, 1.896, 18.688], [2.779, 8.869, 24.258], [6.187, 7.204, 20.436], [2.776, 2.185, 22.732], [2.748, 3.17, 19.103], [6.276, 7.434, 22.738], [8.146, 4.693, 16.21], [4.527, 6.031, 22.252], [7.625, -0.55, 18.183], [9.778, 8.866, 24.262], [8.026, 8.553, 22.445], [2.776, 0.809, 24.204], [9.791, 4.701, 20.303], [6.211, 1.919, 20.488], [4.529, -0.48, 23.829], [2.778, 8.366, 18.684], [9.864, 3.191, 19.02], [2.777, 6.06, 24.207], [1.027, 8.553, 22.442], [1.03, 6.032, 22.251], [8.179, 2.78, 15.74], [1.027, 3.303, 22.439], [6.277, 2.186, 22.732], [8.028, -0.481, 23.83], [2.774, 3.618, 24.258], [8.025, 6.033, 22.251], [1.09, 4.43, 18.511], [4.526, 0.782, 22.248], [8.027, 4.769, 23.831], [1.029, 0.781, 22.246], [9.777, 2.185, 22.732], [2.754, 4.668, 20.434], [6.278, 3.614, 24.261], [4.119, 1.639, 18.458], [4.526, 4.769, 23.833], [8.028, 0.781, 22.247], [6.293, 8.423, 18.635], [1.028, 4.769, 23.83], [9.777, 6.056, 24.205], [0.997, 0.37, 20.241], [4.527, 3.303, 22.444], [2.707, 9.804, 20.32], [9.777, 7.435, 22.736], [2.845, 1.886, 20.66], [4.53, 8.556, 22.441], [9.777, 0.805, 24.2], [9.762, 1.922, 20.647], [2.778, 7.436, 22.735], [4.483, 0.392, 20.096], [1.028, -0.48, 23.828], [8.037, 7.245, 18.528], [4.538, 5.72, 20.174], [7.108, 1.251, 12.755], [6.276, 8.863, 24.266], [4.316, 6.741, 18.404], [9.778, 3.616, 24.259], [8.142, 4.36, 18.375], [6.432, 3.258, 19.019], [1.054, 1.861, 18.906], [1.004, 5.953, 20.11], [6.278, 0.803, 24.199], [8.028, 3.303, 22.442], [6.274, 6.054, 24.207], [6.205, 2.206, 17.205], [6.301, 9.872, 20.338], [4.53, 1.035, 15.332], [7.805, 7.116, 13.051], [4.576, 4.127, 18.681], [9.747, 8.629, 18.042], [8.066, 4.077, 11.903], [9.694, 0.42, 16.886], [4.516, 9.474, 18.612], [10.007, 5.396, 16.368], [2.411, 2.643, 16.856], [4.581, 6.055, 16.524], [7.712, 5.226, 14.232], [2.623, 5.387, 16.531], [6.871, 8.482, 13.715], [0.997, 1.005, 16.95], [6.403, 5.483, 16.746], [7.9, 1.16, 16.692], [5.396, 9.356, 15.059], [0.768, 3.649, 14.505], [1.063, 4.353, 16.286], [4.396, 2.401, 16.48], [2.865, 7.175, 20.51], [10.175, 8.426, 16.024], [2.968, 8.106, 16.631], [0.533, 9.418, 13.638]]}, "notes_on_the_results": {"known_limit": "Where our DFT code holds a lanthanide's 4f shell in the core, it uses pslibrary's PAW files with an added f projector. That projector was set by agreement with VASP, so a repeat in VASP isn't wholly independent. "}, "run_times": ["melt and quench of 2 cells with the learned potential PET-MAD, 64 runs (170 atoms): 2,599 to 6,915 s each on 4 vCPUs (AMD EPYC, Intel Xeon).", "r²SCAN relaxation in our DFT code, 128 runs (170 atoms): 125 to 1,267 s each on 16 vCPUs (AMD EPYC, Intel Xeon).", "HSE06 single point in our DFT code, 4 runs (170 atoms): 543 to 1,200 s each on 16 vCPUs (AMD EPYC, Intel Xeon)."]}